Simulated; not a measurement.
{"formula": "FeCo3Ga2", "space_group": "P4/mmm", "property": "surface energy and work function", "of": {"face": "(1 0 0)", "terminations": ["FeGa2, with 3 Co at 1.44 Å beneath it as cut", "3 Co, with FeGa2 at 1.44 Å beneath it as cut"]}, "method": {"name": "r²SCAN on a slab", "program": "dft", "known_error": "In our r²SCAN tests on four faces of Fe and Ni, work functions were 0.25 to 1.0 eV too low, and Fe's mean surface energy matched measurement; other magnets' are untested."}, "notes": ["The slab was started in the crystal's magnetic order, and no other was tried at the face.", "The surface stress is rough: in our test on one face of a metal, it went from 0.8 to 1.9 N/m with the mesh and the thickness.", "The moments are sizes, for each element's outermost atoms, however deep those lie. Each is within a sphere whose radius is about 0.4 of its atom's shortest bond, so a change in that bond at the face changes the value by that alone.", "The slab's two sides differ, so its energy and stress are their means, and any pair of numbers is in the order of the terminations.", "The slab is bare and stoichiometric. A learned potential (PET-OMat) chose its cut and starting positions, from which r²SCAN relaxed it, with its middle held. A reconstruction may have been missed, and no other thickness was tried.", "The remaining notes are on the crystal's structure and ground state.", "r²SCAN puts the magnetic metals Cr, Fe and Co too low in energy beside many of their compounds, so one that has been made can seem unstable, most of all where that element is among its competing phases.", "r²SCAN can give a metal moments that are too large, or that the real one lacks, and can choose the wrong order."], "caution": "The crystal's structure or ground state is in some doubt; see the notes after the results.", "structure": {"cell": {"a": 2.873, "c": 8.456}, "sites": [["Fe", "1a", 0, 0, 0], ["Co", "1d", 0.5, 0.5, 0.5], ["Co", "2h", 0.5, 0.5, 0.1613], ["Ga", "2g", 0, 0, 0.3319]], "relaxed_in": "r²SCAN", "starting_structure": "a calculated one from the Alexandria database", "slab": {"atoms": 24, "thickness_A": 11.5, "surface_cell": {"a": 2.87, "b": 8.46, "gamma": 90.0}}}, "values": {"mean_surface_energy_J_per_m2": 2.43, "work_function_eV": [4.0, 4.16], "mean_tensile_surface_stress_averaged_over_directions_N_per_m": 2.4, "outer_atoms_move_out_from_slab_middle_A": [{"Fe": -0.08, "Ga": 0.02}, {"Co": 0.03}], "moment_within_spheres_of_topmost_atoms_μB": [{"Fe": 3.16, "Co": {"least": 0.91, "greatest": 1.63}}, {"Fe": 3.04, "Co": {"least": 1.71, "greatest": 2.03}}], "their_moment_within_spheres_in_the_crystal_μB": [{"Fe": 3.07, "Co": {"least": 0.65, "greatest": 1.52}}, {"Fe": 3.07, "Co": {"least": 0.65, "greatest": 1.52}}]}, "ground_state": {"method": "r²SCAN", "program": "dft", "energy_above_hull_meV_per_atom": 25, "magnetic_order": "ferrimagnetic"}, "notes_on_the_results": {"notes": ["The cut breaks 32.9 Co–Ga (2.48 to 2.49 Å), 16.5 Fe–Co (2.45 Å), 12.4 Co–Co (2.87 Å), 8.2 Ga–Ga (2.87 Å) and 4.1 Fe–Fe (2.87 Å) bonds per nm², for the two new faces together.", "Another cut of this face gives 2.51 J/m².", "The remaining notes are on the crystal's structure and ground state.", "Another structure of this formula, one built by analogy with a form of TiCo₃Ga₂, in space group P-3m1, lies 18 meV per atom below the crystal."]}, "run_times": {"this_property": ["The learned potential PET-OMat, first guess at the structure, which DFT may not use (6 atoms): 6 s on 4 vCPUs (AMD EPYC).", "The learned potential PET-OMat, screening and relaxations of candidate slabs, 3 runs (at most 96 atoms): from 22 s (1 face) to 2.0 min (14 faces) on 16 vCPUs, summing to 3.3 min.", "r²SCAN relaxation in a fixed cell, 6 runs (spin-polarised, cell with vacuum): from 13 s (12 atoms, 169 k-points, 5 steps) to 11 min (48 atoms, 49 k-points, 7 steps) on 16 vCPUs, summing to 14 min.", "r²SCAN single point, 12 runs (spin-polarised): from 17 s (6 atoms, 2,888 k-points) to 6.2 min (48 atoms, 100 k-points, cell with vacuum) on 16 vCPUs (Intel Xeon), summing to 21 min.", "Together these used 10 vCPU-hours.", "These runs were for 6 cuts of its faces together."]}}